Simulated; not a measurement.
{"formula": "AgNi2O4", "space_group": "R-3m", "property": "electric field gradients and quadrupole couplings", "method": {"name": "r²SCAN+U (U = 2.4 eV on Ni)", "program": "our DFT code", "known_error": "In our tests on 74 crystals, none a known magnet or with a U, 83 quadrupole couplings lay typically 10% from the measured ones, but small ones can be far off, and in four salts with nearly degenerate d orbitals Fe's Mössbauer splittings were mostly 1.6 to 3 times too large."}, "notes": ["The gradients are for atoms at rest. Vzz is the tensor's principal value of largest size. A coupling is the size of eQVzz/h, for the isotope's tabulated quadrupole moment Q (Stone, IAEA, INDC(NDS)-0833, 2021). A site's number counts its element's sites in the structure's order.", "The gradients are those of the magnetic state, whose order, uneven filling of the orbitals or slight distortion can give a site a gradient or an asymmetry that the structure's symmetry forbids. Where it makes a site's atoms differ, the largest is given. An NQR line leaves out the hyperfine field of that order, which would split it.", "The remaining notes are on the crystal's structure and ground state.", "r²SCAN+U can choose the wrong magnetic order, or give one to a crystal that really has none.", "With a U, an order of the d orbitals can distort a crystal far more than it really does."], "caution": "Some of these results are doubtful; see the notes after them.", "values": {"sites": {"Ag": {"Vzz_1e21_V_per_m2": 5.22, "asymmetry": 0.0}, "Ni1": {"Vzz_1e21_V_per_m2": 0.5, "asymmetry": 0.0, "isotope": "61Ni", "quadrupole_coupling_size_MHz": 1.95, "highest_NQR_line_MHz": 0.975}, "Ni2": {"Vzz_1e21_V_per_m2": 1.39, "asymmetry": 0.44, "isotope": "61Ni", "quadrupole_coupling_size_MHz": 5.45, "highest_NQR_line_MHz": 2.81}, "O1": {"Vzz_1e21_V_per_m2": 0.2, "asymmetry": 0.0, "Vzz_axis": "along c (towards a neighbouring Ag)", "isotope": "17O", "quadrupole_coupling_size_MHz": 0.122, "highest_NQR_line_MHz": 0.036}, "O2": {"Vzz_1e21_V_per_m2": 4.78, "asymmetry": 0.41, "Vzz_axis": "towards a neighbouring Ni", "isotope": "17O", "quadrupole_coupling_size_MHz": 2.96, "highest_NQR_line_MHz": 0.86}}}, "structure": {"cell": {"a": 6.025, "c": 14.41}, "sites": [["Ag", "6c", 0, 0, 0.3766], ["Ni", "3a", 0, 0, 0], ["Ni", "9d", 0.5, 0, 0.5], ["O", "6c", 0, 0, 0.2287], ["O", "18h", 0.1382, 0.8618, 0.0847]], "relaxed_in": "r²SCAN+U (U = 2.4 eV on Ni)", "starting_structure": "a calculated one from the Open Quantum Materials Database"}, "ground_state": {"method": "r²SCAN+U", "program": "our DFT code", "energy_above_hull_meV_per_atom": 90, "magnetic_order": "ferrimagnetic"}, "notes_on_the_results": {"notes": ["At O1, a coarser mesh of k-points changes the gradient by 16%.", "By Löwdin's projections, O1's p orbital along the axis of Vzz holds 1.64 electrons, and the two across it 1.67 each on average; O2's p orbital along the axis of Vzz holds 1.59 electrons, and the two across it 1.70 each on average. These counts move charge from anions to cations, so they compare only between sites with like neighbours, and to about 0.03 electron. In our tests an imbalance of under 0.2 electron followed the gradient poorly.", "The gradient at Ni1 and Ni2 is less sure than the known error says. In our repeats of gradients over 0.3 × 10²¹ V/m² that passed our other checks, our DFT code's and VASP's sizes differed by over a quarter at 17 of 48 sites of Ni and 12 of 44 of Ir, against 4% of all others.", "At Ag, Ni1 and Ni2, a coarser mesh of k-points may change the gradient by up to a quarter, or by 0.04 × 10²¹ V/m² where it is small.", "The remaining notes are on the crystal's structure and ground state.", "The crystal's relaxation began in space group Fd-3m with 14 atoms in the primitive cell, and didn't keep that symmetry.", "Another structure of this formula, one from our own calculations in space group P2/m, lies 38 meV per atom below the crystal.", "The electrons with a U may settle in several states, and this is the lowest that a search found in this cell.", "The crystal comes out as a metal with its U, which suits insulators: a U favours moments, and an order of charges or orbitals that would open a gap can be missed."]}, "run_times": {"this_property": ["Our DFT code, r²SCAN+U single point with electric field gradients, 2 runs (14 atoms, spin-polarised): 36 s (676 k-points) and 62 s (11×11×11 k-mesh) on 16 vCPUs (AMD EPYC).", "Our DFT code, r²SCAN+U single point (14 atoms, 676 k-points, spin-polarised): 40 s on 16 vCPUs (AMD EPYC).", "Together these used 37 vCPU-minutes."]}}